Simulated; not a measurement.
{"formula": "Cs3NaCu2Cl6", "space_group": "P-3m1", "property": "electric field gradients and quadrupole couplings", "method": {"name": "r²SCAN+rVV10", "program": "our DFT code", "known_error": "In our tests on 74 crystals, 83 quadrupole couplings of various elements lay typically 10% from the measured ones, and within 25% four times in five, though small ones can be far off."}, "notes": ["The gradients are for atoms at rest. Vzz is the tensor's principal value of largest size. A coupling is the size of eQVzz/h, for the isotope's tabulated quadrupole moment Q (Stone, IAEA, INDC(NDS)-0833, 2021). A site's number counts its element's sites in the structure's order.", "The remaining notes are on the crystal's structure and ground state.", "r²SCAN binds monovalent Cu in halides too weakly against divalent Cu and the metal, by 0.3 to 0.5 eV for each Cu atom in our tests against measurement. So it makes the real CuCl, CuBr and CuI unstable, and halides with less Cu too stable.", "r²SCAN+rVV10 puts Cu's and Ag's filled d levels too high, so such a compound's gap is typically 1 to 2 eV too narrow, and can close."], "structure": {"cell": {"a": 7.473, "c": 8.772}, "sites": [["Cs", "1a", 0, 0, 0], ["Cs", "2d", "1/3", "2/3", 0.336], ["Na", "1b", 0, 0, 0.5], ["Cu", "2d", "1/3", "2/3", 0.7151], ["Cl", "6i", 0.1638, 0.8362, 0.6993]], "relaxed_in": "r²SCAN+rVV10", "starting_structure": "a calculated one from the Alexandria database"}, "values": {"sites": {"Cs1": {"Vzz_1e21_V_per_m2": -12.9, "asymmetry": 0.0, "isotope": "133Cs", "quadrupole_coupling_size_MHz": 1.07, "highest_NQR_line_MHz": 0.23}, "Cs2": {"Vzz_1e21_V_per_m2": 7.37, "asymmetry": 0.0, "isotope": "133Cs", "quadrupole_coupling_size_MHz": 0.611, "highest_NQR_line_MHz": 0.131}, "Na": {"Vzz_1e21_V_per_m2": -0.17, "asymmetry": 0.0, "isotope": "23Na", "quadrupole_coupling_size_MHz": 0.427, "highest_NQR_line_MHz": 0.213}, "Cu": {"Vzz_1e21_V_per_m2": 15.0, "asymmetry": 0.0, "Vzz_axis": "along c", "isotope": "63Cu", "quadrupole_coupling_size_MHz": 79.8, "highest_NQR_line_MHz": 39.9}, "Cl": {"Vzz_1e21_V_per_m2": 7.01, "asymmetry": 0.31, "isotope": "35Cl", "quadrupole_coupling_size_MHz": 13.8, "highest_NQR_line_MHz": 7.03}}}, "ground_state": {"method": "r²SCAN+rVV10", "program": "our DFT code", "energy_above_hull_meV_per_atom": 96, "magnetic_order": "none"}, "repeats": [{"of": "a calculation of field gradients", "report": ["Electric field gradients at Cu, by VASP in r²SCAN+rVV10, for the crystal at rest. Vzz is the tensor's principal value of largest size, in 10²¹ V/m², and η its asymmetry. C_Q is the size of eQVzz/h, for ⁶³Cu, which has spin 3/2 and Q = −220 mb. Every atom is held where it was in our DFT code's calculation of the field gradients.", "Cu: Vzz = +15.1 along c and η = 0, so ⁶³Cu has C_Q = 80.1 MHz and its NQR line at 40.0 MHz.", "Vzz at other sites: Cs1 −13.1, Cs2 +7.40, Na −0.17, Cl +6.76.", "In our tests in r²SCAN, gradients of over 10²¹ V/m² differed between the two codes by 2.5% in the median, and by 14% or more at one site in ten.", "The number of sites follows from the structure, which the repeat holds, so it isn't checked."]}], "notes_on_the_results": {"notes": ["By Löwdin's projections, Cu's d orbitals hold 9.85 electrons, and dxy + dx²−y² − (dxz + dyz)/2 − dz² is +0.03, with z along the axis of Vzz. These counts move charge from anions to cations, so they compare only between sites with like neighbours, and to about 0.03 electron. A positive imbalance makes Vzz more positive, but uneven p orbitals, which aren't counted, often outweigh it."]}, "run_times": {"this_property": ["Our DFT code, r²SCAN+rVV10 single point with electric field gradients (12 atoms, 5×5×5 k-mesh): 44 s on 4 vCPUs (Intel Xeon).", "Our DFT code, r²SCAN+rVV10 single point (12 atoms, 5×5×5 k-mesh): 43 s on 4 vCPUs (Intel Xeon).", "Together these used 5.8 vCPU-minutes."]}}